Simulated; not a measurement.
{"formula": "LaCu2Si2", "space_group": "I4/mmm", "property": "vacancy", "of": {"defect": "La vacancy", "charge": 0}, "method": {"name": "r²SCAN supercell, relaxed in a fixed cell", "program": "dft", "known_error": "In 25 pure metals the vacancy's energy was 0.3 eV from the measured one on average and up to 1.1 eV off; no alloy or metallic compound was checked, and of magnetic compounds only two oxides, whose O vacancies were 0.3 and 0.9 eV too high."}, "notes": ["It is in a supercell of 50 atoms that repeats every 9.3 Å.", "In the compound the chemical potential of La is at most its element's, and wherever it is lower, the vacancy costs less by as much."], "caution": "Some of these results are doubtful; see the notes after them.", "structure": {"cell": {"a": 4.153, "c": 9.875}, "sites": [["La", "2a", 0, 0, 0], ["Cu", "4d", 0, 0.5, 0.25], ["Si", "4e", 0, 0, 0.3765]], "relaxed_in": "r²SCAN", "starting_structure": "a calculated one from the Materials Project"}, "values": {"formation_energy_with_its_atom_put_in_its_element_eV": 5.11, "the_same_with_no_atom_moved_eV": 5.2, "element_as": "double hcp La (space group P6_3/mmc)", "change_of_net_moment_muB": 0.0}, "ground_state": {"method": "r²SCAN", "program": "dft", "energy_above_hull_meV_per_atom": 0, "magnetic_order": "none"}, "notes_on_the_results": {"notes": ["The energy with no atom moved is rough, since it adds the gain by relaxing as found on the relaxation's coarser k-points.", "Relaxing moves the nearest atoms: 10 Si by 0.03 Å inwards on average; 8 Cu by 0.04 Å inwards on average.", "The final run's finer k-points raised the vacancy's energy by 0.12 eV, which is included. A learned potential (PET-OMat) gave DFT its first guess, and found no other low minimum by pushing the atoms around this vacancy.", "The remaining notes are on the crystal's structure and ground state.", "Learned potentials relaxed some other structures of this formula and put them higher, and DFT didn't calculate them, so one may still be lower."]}, "run_times": {"this_property": ["The learned potential PET-OMat, relaxations of a supercell with a vacancy (49 atoms, 1 defect position): 29 s on 16 vCPUs (AMD EPYC).", "r²SCAN relaxation in a fixed cell, 2 runs (3×3×3 k-mesh, 4 steps): 30 s (50 atoms) and 32 s (49 atoms) on 16 vCPUs (AMD EPYC).", "r²SCAN single point, 5 runs: from 20 s (49 atoms, 3×3×3 k-mesh) to 2.1 min (49 atoms, 175 k-points) on 16 vCPUs (AMD EPYC), summing to 4.7 min.", "r²SCAN single point (5 atoms, 270 k-points): 13 s on 4 vCPUs (Intel Xeon).", "Together these used 1.7 vCPU-hours.", "Its runs, timed or not, include those on the perfect crystal, but not any shared ones behind its element's energy."]}}